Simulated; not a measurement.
{"formula": "In2TeS5", "space_group": "P1", "property": "phonon spectrum", "method": {"name": "harmonic phonons by finite displacements in r²SCAN+rVV10", "program": "The DFT code for the forces and phonopy 4.13 for the interpolation, with our own scripts for the force constants and sums", "known_error": "In our tests of r²SCAN on insulators without moments, the highest optical frequency at Γ, without any longitudinal shift, was typically 1.3% from the measured one (91 crystals) and the entropy at 298 K 1.2% (62), with nine in ten within about 6 and 4%, but one soft polar mode was 30% too low."}, "notes": ["The force constants are from frozen waves at 8 distinct wavevectors, on a superlattice that is at least 12 Å across. One further wave was calculated apart, and the interpolation doesn't use it.", "The LO–TO splitting is from Born charges and ε∞ found by perturbation theory with r²SCAN.", "The optical frequencies at Γ are without the shift of the longitudinal modes.", "The sums over the modes are given whether or not the crystal survives to each temperature, and leave out anharmonicity and thermal expansion.", "An instability between the calculated wavevectors could be missed, as could a weak one to a uniform strain.", "The Debye temperature is that of a Debye spectrum with the same mean frequency, and can lie far from the usual one, which rests on the sound waves.", "A negative frequency is an imaginary one.", "Wavevectors q are in the reciprocal axes of the conventional cell.", "The values leave out spin–orbit coupling.", "The remaining notes are on the crystal's structure and ground state.", "The gap in r²SCAN+rVV10 is typically 20 to 30% too narrow, by our tests."], "caution": "Some of these results are doubtful; see the notes after them.", "structure": {"cell": {"a": 6.708, "b": 6.809, "c": 6.78, "alpha": 112.81, "beta": 98.18, "gamma": 120.93}, "sites": [["In", "1a", 0, 0, 0], ["In", "1a", 0.2799, 0.6276, 0.8817], ["Te", "1a", 0.0025, 0.5732, 0.2922], ["S", "1a", 0.2342, 0.4301, 0.4095], ["S", "1a", 0.239, 0.9212, 0.7754], ["S", "1a", 0.3258, 0.9517, 0.2963], ["S", "1a", 0.6328, 0.6148, 0.9713], ["S", "1a", 0.8805, 0.2384, 0.8499]], "relaxed_in": "r²SCAN+rVV10", "starting_structure": "a calculated one from the Alexandria database"}, "values": {"has_imaginary_modes": false, "highest_frequency_cm-1": 380, "optical_frequencies_at_gamma_cm-1": [42, 53, 71, 87, 98, 111, 121, 124, 170, 188, 202, 211, 243, 275, 280, 288, 313, 326, 334, 356, 374], "highest_longitudinal_frequency_at_gamma_cm-1": 380, "frequencies_at_zone_boundary_cm-1": {"q = (1/2, 0, 1/2)": [16, 34, 53, 57, 66, 76, 79, 97, 103, 124, 130, 179, 188, 206, 228, 248, 276, 291, 301, 303, 331, 340, 365, 372], "q = (0, 0, 1/2)": [18, 29, 42, 55, 71, 75, 86, 95, 108, 118, 130, 180, 182, 209, 229, 262, 280, 284, 297, 309, 331, 337, 360, 371], "q = (1/2, 0, 0)": [21, 32, 48, 51, 61, 70, 74, 101, 104, 119, 125, 170, 186, 204, 216, 244, 272, 289, 301, 307, 327, 334, 373, 376], "q = (1/2, 1/2, 0)": [27, 38, 50, 53, 62, 75, 82, 95, 106, 119, 139, 164, 190, 202, 218, 244, 268, 293, 300, 318, 330, 347, 362, 373], "q = (0, 1/2, 1/2)": [30, 42, 48, 56, 58, 74, 85, 96, 105, 113, 142, 175, 187, 206, 229, 248, 277, 283, 302, 319, 329, 346, 356, 374], "q = (0, 1/2, 0)": [31, 36, 47, 58, 62, 73, 77, 99, 115, 117, 137, 166, 182, 201, 222, 242, 277, 282, 303, 319, 330, 336, 362, 376], "q = (1/2, 1/2, 1/2)": [32, 46, 48, 55, 60, 67, 85, 98, 105, 116, 145, 173, 185, 210, 231, 243, 281, 282, 298, 308, 328, 341, 364, 370]}, "dispersion_cm-1": {"(ζ, 0, 0)": {"ζ = 0": [0, 0, 0, 43, 53, 71, 88, 99, 111, 121, 125, 173, 188, 203, 212, 245, 275, 283, 291, 315, 326, 334, 374, 378], "ζ = 1/8": [9, 13, 23, 44, 54, 71, 86, 100, 109, 121, 124, 173, 188, 203, 213, 245, 274, 284, 292, 315, 326, 334, 374, 377], "ζ = 1/4*": [11, 23, 37, 46, 58, 70, 82, 101, 105, 120, 125, 172, 187, 203, 214, 245, 273, 287, 295, 313, 327, 334, 375, 375], "ζ = 3/8*": [18, 30, 45, 49, 61, 70, 76, 101, 103, 119, 125, 170, 186, 204, 215, 244, 272, 289, 299, 310, 327, 334, 373, 376], "ζ = 1/2": [21, 32, 48, 51, 61, 70, 74, 101, 104, 119, 125, 170, 186, 204, 216, 244, 272, 289, 301, 307, 327, 334, 373, 376]}, "(0, ζ, 0)": {"ζ = 0": [0, 0, 0, 48, 57, 72, 88, 100, 112, 122, 125, 175, 193, 202, 214, 243, 275, 286, 307, 313, 328, 335, 362, 377], "ζ = 1/8*": [9, 15, 25, 47, 57, 70, 85, 102, 112, 120, 127, 174, 191, 202, 216, 243, 276, 286, 306, 314, 327, 335, 362, 377], "ζ = 1/4*": [22, 28, 39, 49, 61, 68, 80, 102, 112, 118, 131, 171, 187, 202, 219, 243, 276, 286, 304, 317, 327, 335, 362, 377], "ζ = 3/8*": [31, 34, 43, 56, 62, 73, 76, 100, 113, 118, 135, 168, 183, 201, 221, 242, 277, 283, 303, 318, 329, 336, 362, 376], "ζ = 1/2": [31, 36, 47, 58, 62, 73, 77, 99, 115, 117, 137, 166, 182, 201, 222, 242, 277, 282, 303, 319, 330, 336, 362, 376]}, "(0, 0, ζ)": {"ζ = 0": [0, 0, 0, 47, 55, 71, 89, 105, 115, 123, 126, 180, 199, 208, 218, 269, 279, 282, 293, 316, 333, 334, 358, 374], "ζ = 1/8*": [-11, 8, 23, 47, 59, 71, 88, 103, 113, 121, 129, 179, 196, 209, 221, 268, 280, 282, 294, 315, 333, 335, 358, 374], "ζ = 1/4": [15, 21, 41, 50, 61, 71, 87, 102, 110, 118, 130, 179, 191, 211, 223, 265, 281, 283, 294, 313, 332, 336, 359, 373], "ζ = 3/8*": [8, 26, 44, 56, 65, 72, 88, 96, 108, 118, 131, 179, 185, 210, 227, 263, 280, 284, 297, 310, 332, 337, 359, 372], "ζ = 1/2": [18, 29, 42, 55, 71, 75, 86, 95, 108, 118, 130, 180, 182, 209, 229, 262, 280, 284, 297, 309, 331, 337, 360, 371]}}, "density_of_states": {"bin_width_cm-1": 20, "percent_of_modes": [1, 7, 10, 8, 6, 8, 4, 1, 4, 4, 5, 3, 4, 4, 7, 6, 7, 3, 7]}, "mean_frequency_cm-1": 185, "mean_frequency_by_element_cm-1": {"In": 115, "Te": 118, "S": 227}, "debye_temperature_of_the_mean_frequency_K": 356, "widest_gap_cm-1": 19, "branch_groups": [{"branches": 11, "range_cm-1": [0, 145], "kinetic_energy_percent": {"In": 43, "S": 36, "Te": 21}}, {"branches": 4, "range_cm-1": [164, 231], "kinetic_energy_percent": {"S": 84}}, {"branches": 7, "range_cm-1": [242, 348], "kinetic_energy_percent": {"S": 86, "In": 11}}, {"branches": 2, "range_cm-1": [356, 380], "kinetic_energy_percent": {"S": 85}}], "zero_point_energy_meV_per_atom": 34.5, "vibrational_free_energy_meV_per_atom": {"50 K": 33, "100 K": 28, "200 K": 6, "298 K": -26, "600 K": -165, "1000 K": -409}, "vibrational_entropy_J_per_K_mol_atoms": {"50 K": 6.4, "100 K": 14.2, "200 K": 26.7, "298 K": 35.4, "600 K": 52.0, "1000 K": 64.6}, "isochoric_heat_capacity_J_per_K_mol_atoms": {"50 K": 8.4, "100 K": 14.6, "200 K": 20.8, "298 K": 22.9, "600 K": 24.4, "1000 K": 24.7}, "isochoric_specific_heat_at_298_K_J_per_g_K": 0.354, "mean_on_site_force_constant_N_per_m": {"In": 147, "Te": 179, "S": 118}, "rms_displacement_along_one_axis_at_298_K_Å": null, "rms_displacement_along_one_axis_at_0_K_Å": null, "rms_displacement_by_axis_at_298_K_Å": null}, "ground_state": {"method": "r²SCAN+rVV10", "program": "dft", "energy_above_hull_meV_per_atom": 114, "magnetic_order": "none"}, "notes_on_the_results": {"notes": ["No mode is imaginary at the wavevectors that were calculated. Between them the interpolation dips to 15i cm⁻¹ in a few modes, which is probably its own error. Calculated directly at q = (0, 0, 1/4), where it gave 14i, the lowest mode is 15 cm⁻¹. At its other dips, calculated directly, the lowest mode is 9 cm⁻¹ at q = (1/8, 0, 0).", "The zone's boundary is listed only where a wave doubles the cell. The softest mode there has 50% of its kinetic energy on S, 33% on Te and 17% on In. S moves furthest.", "The displacements are unsettled and may be far off, and the sums at 50 to 200 K are less sure than the rest, since they rest on the longest waves, which the interpolation makes too soft.", "The dispersion's lines are in the reciprocal axes of the conventional cell, and run from Γ up to the wave that doubles the primitive cell. A point with * is interpolated, which is least sure for the lowest branches, and can make a real mode imaginary. At ζ = 0 the longitudinal modes have their shift for that direction. Here the interpolation may well make the lowest modes too soft."]}, "run_times": {"this_property": ["r²SCAN+rVV10 single point, 276 runs: from 10 s (8 atoms, 192 k-points) to 1.8 min (64 atoms, 25 k-points) on 16 vCPUs (AMD EPYC), summing to 2.0 h.", "r²SCAN DFPT permittivity and Born charges with their ground state (8 atoms, 80 k-points, further k-points of its own for the field's response): 38 s on 16 vCPUs (AMD EPYC).", "phonopy, phonon spectrum and thermal properties from given force constants (8 atoms): 3 s on 4 vCPUs (Intel Xeon).", "phonopy, phonon density of states from given force constants (8 atoms): 2 s on 4 vCPUs (AMD EPYC).", "phonopy, phonon dispersion from given force constants (8 atoms): 2 s on 4 vCPUs (AMD EPYC).", "Together these used 33 vCPU-hours."]}}